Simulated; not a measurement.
{"material": "amorphous Si₂₁Ge₁₂Te₃₈Se₂₉", "nominal_atomic_percent": {"Ge": 12.0, "Se": 29.0, "Si": 21.0, "Te": 38.0}, "how_its_cells_were_made": "A learned potential (a NEP) cooled 6 melts of about 100 atoms (starting temperature 1200 K) at 0.7 K/ps, under 0.3 GPa, and another, PET-MAD, annealed them. VASP, in r²SCAN+rVV10 without spin, then relaxed each glass's atoms and volume at 0 K. The melts were cooled under a load, which was chosen to bring six trial glasses near their measured densities. So fast a quench leaves more disorder than a real glass has, and the composition may really crystallise or unmix.", "cell": "Number 4 of 6. One cell's values scatter about the glass's.", "atoms_in_the_cell": {"Ge": 12, "Se": 29, "Si": 21, "Te": 38}, "structure": {"method": "A learned potential's quench, last relaxed in r²SCAN+rVV10 by our DFT code.", "cubic_cell_side_angstrom": 14.882, "positions_angstrom": {"Ge": [[14.31, 10.0, 6.22], [4.13, 12.11, 3.74], [1.8, 10.21, 9.65], [11.31, 8.36, 3.99], [2.51, 13.7, 14.45], [6.86, 7.15, 12.97], [14.87, 0.27, 1.43], [5.08, 5.08, 4.43], [12.08, 9.17, 8.44], [11.54, 12.22, 4.2], [6.91, 9.71, 12.96], [9.19, 10.42, 13.78]], "Se": [[7.62, 3.29, 12.49], [12.59, 6.68, 13.61], [3.5, 8.68, 13.42], [1.92, 5.04, 7.09], [1.81, 0.37, 12.53], [12.03, 13.68, 9.49], [5.85, 13.13, 2.41], [13.4, 4.94, 8.5], [7.4, 2.39, 9.25], [7.89, 6.72, 10.86], [5.01, 5.63, 12.6], [6.8, 10.29, 10.59], [11.79, 13.66, 6.1], [13.98, 3.63, 11.91], [12.85, 8.06, 6.4], [6.8, 4.25, 2.98], [14.37, 3.56, 5.04], [13.03, 0.0, 12.36], [4.62, 6.55, 1.27], [14.48, 2.31, 0.14], [4.15, 2.36, 14.11], [11.02, 2.6, 14.36], [3.81, 2.85, 10.36], [0.47, 7.7, 11.39], [4.58, 7.71, 8.96], [7.71, 8.06, 7.55], [5.36, 14.75, 11.26], [0.2, 9.03, 0.13], [6.9, 9.45, 1.69]], "Si": [[13.27, 3.07, 9.82], [11.17, 0.24, 11.04], [3.57, 6.52, 14.13], [10.53, 12.99, 7.88], [1.32, 9.11, 13.01], [5.5, 11.23, 1.18], [5.36, 1.38, 9.54], [13.16, 8.15, 11.93], [8.95, 10.48, 1.86], [13.01, 2.06, 13.32], [2.79, 11.75, 6.52], [1.37, 4.84, 4.87], [14.53, 6.82, 14.87], [6.27, 3.15, 14.35], [5.71, 7.02, 7.05], [6.73, 8.23, 9.61], [6.32, 5.05, 0.9], [9.01, 1.78, 13.54], [3.79, 1.32, 12.08], [8.15, 1.18, 7.44], [0.02, 3.75, 7.27]], "Te": [[10.8, 2.55, 10.09], [11.53, 7.37, 10.22], [10.66, 4.52, 3.3], [6.51, 1.29, 5.52], [13.28, 0.53, 3.46], [4.88, 7.67, 4.75], [8.82, 12.58, 0.49], [9.44, 10.53, 4.36], [2.18, 13.47, 4.74], [10.34, 2.24, 6.8], [14.8, 1.55, 8.49], [5.38, 11.73, 13.6], [2.51, 0.44, 1.83], [11.4, 13.85, 2.15], [3.27, 10.41, 1.98], [12.91, 10.7, 12.24], [9.94, 10.54, 7.89], [0.77, 7.1, 3.77], [9.07, 14.5, 12.24], [5.2, 11.2, 5.95], [1.48, 5.15, 14.28], [1.44, 11.41, 12.06], [1.92, 9.37, 6.17], [10.27, 10.86, 11.52], [8.13, 13.61, 8.16], [14.79, 12.97, 0.1], [4.7, 0.22, 7.39], [2.24, 12.71, 8.75], [8.35, 6.31, 0.05], [7.67, 1.44, 0.75], [9.26, 6.72, 4.3], [14.02, 10.93, 8.73], [13.86, 11.09, 3.9], [10.75, 9.19, 0.65], [9.55, 2.16, 4.11], [5.98, 4.54, 6.8], [3.12, 3.6, 3.59], [13.58, 6.14, 2.25]]}}, "density": {"method": "The volume that VASP's r²SCAN+rVV10 gave after the learned potential's quench.", "known_error": "It was about 4% under the measured density in 32 chalcogenide glasses and films.", "g_per_cm3": 4.33}, "thermal_conductivity": {"method": "Calculated by the harmonic theory of Allen and Feldman, in r²SCAN+rVV10 without spin, by our plane-wave PAW DFT code. That relaxed the cell's atoms again at its volume, to 0.003 eV/Å, and found its force constants by perturbation theory, at 300 eV and Γ. They were interpolated to 4×4×4 wavevectors, with the long-ranged forces of the Born charges. A mode's diffusivity sums its couplings to the others by the heat flux, and we gave that sum's delta function a Gaussian's standard deviation of 0.38 meV, which is four spacings of the lower half of the modes. The modes have Bose–Einstein statistics, and the structure is frozen at every temperature. Anharmonicity, the long free paths of sound waves, any electrons' heat and a film's interfaces are left out.", "known_error": "It usually reads low, and it failed its check on changes. For about 35 chalcogenide glasses and films at room temperature, it gave a median of about 0.75 of the measured value, and 0.6 to 1.15 for eight in ten. Most bulk selenides read about 0.7, as did Ge₂Sb₂Te₅, the best-measured film, while one laboratory's films and two Te-rich glasses mostly read high. It followed the changes among bulk Ge–Ga–Se glasses, but among like tellurides it did worse than assuming none. Other temperatures are unchecked, and many such glasses soften or crystallise below 600 K.", "at_300_k_w_per_m_k": 0.128, "along_x_y_and_z_at_300_k_w_per_m_k": [0.133, 0.0925, 0.159], "by_temperature_w_per_m_k": {"100 K": 0.117, "150 K": 0.123, "200 K": 0.125, "250 K": 0.127, "300 K": 0.128, "400 K": 0.129, "500 K": 0.13, "600 K": 0.13}}, "dielectric_response": {"method": "Perturbation theory in r²SCAN+rVV10 by our DFT code, on one shifted k-point, with the ions' part from the harmonic modes at Γ. One soft mode can dominate that part in a cell.", "known_error": "These weren't checked against measurements, and defect levels in a quenched cell's gap can inflate them. In 99 chalcogenide cells the electronic constant was a median 6% above that of a method in VASP, and the static one 9%. In this cell, the program warned that the k-points may be too few for this response.", "electronic_dielectric_constant": 8.21, "static_dielectric_constant": 11.3, "mean_born_charges_e": {"Ge": 1.98, "Se": -1.44, "Si": 2.21, "Te": -0.75}}, "run_times": ["r²SCAN+rVV10 relaxation, perturbation theory with a field and Allen–Feldman sums in our DFT code (100 atoms): 1,242 s on 16 vCPUs (AMD EPYC)."]}